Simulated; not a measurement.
{"formula": "Fe3Zn22", "space_group": "C2/m", "property": "magnetic ground state among collinear orders", "method": {"name": "r²SCAN", "program": "dft", "known_error": "On metals of V to Ni other than oxides and halides in our tests, it told rightly whether a magnet has a net moment or is an antiferromagnet in 82 of 96, made strong magnets' net moments 14% too large on average, and gave moments to 13 of 22 that have no magnetic order. Its competing phases and elements may have used any of our builds. Put on one zero, their energies agreed within 0.13 meV per atom in nine of ten, but about one magnetic run in fifty ended in another state."}, "notes": ["The moments are spins alone, and a site's is that within a sphere whose radius is about 0.4 of its atom's shortest bond.", "A label such as Fe1 counts that element's sites, in the structure's order.", "Moments that are too large can reverse the polarisation's sign, as they do in iron.", "r²SCAN puts the magnetic metals Cr, Fe and Co too low in energy beside many of their compounds, so one that has been made can seem unstable, most of all where that element is among its competing phases.", "In our tests r²SCAN made most magnetic metals' net moments too large, a few by over half. A weak moment can be several times too large, and even a large one may not be real."], "caution": "Some of these results are doubtful; see the notes after them.", "structure": {"cell": {"a": 13.061, "b": 7.496, "c": 7.616, "beta": 110.29}, "sites": [["Fe", "2a", 0, 0, 0], ["Fe", "4i", 0.3485, 0, 0.5604], ["Zn", "4h", 0, 0.318, 0.5], ["Zn", "4i", 0.0228, 0, 0.676], ["Zn", "4i", 0.1733, 0, 0.2849], ["Zn", "4i", 0.3146, 0, 0.8767], ["Zn", "4i", 0.3584, 0, 0.2275], ["Zn", "8j", 0.0451, 0.2919, 0.188], ["Zn", "8j", 0.1577, 0.1796, 0.9673], ["Zn", "8j", 0.1929, 0.1877, 0.5977]], "relaxed_in": "r²SCAN", "starting_structure": "a guess, made by putting other elements into another crystal's structure, and relaxing or resizing it with learned potentials"}, "values": {"magnetic_order": "ferromagnetic", "kind_of_order_is_decided_in_this_method": true, "net_moment_μB_per_formula_unit": 5.46, "magnetisation_T": 0.18, "site_moments_μB": {"Fe1": 1.99, "Fe2": 2.29, "Zn3": -0.05, "Zn6": -0.04, "Zn8": -0.03}, "spin_polarisation_at_fermi_level_percent": -34, "list_of_orders": [{"order": "parallel spins", "energy_meV_per_magnetic_atom": 0}, {"order": "spins opposed in all of the Fe2–Fe2 pairs at 4.36 Å, all at 4.45 Å and none of the Fe1–Fe2 pairs at 4.96 Å", "energy_meV_per_magnetic_atom": 13.0}, {"order": "spins opposed in all of the Fe2–Fe2 pairs at 4.36 Å, all at 4.45 Å and half of the Fe1–Fe2 pairs at 4.96 Å", "energy_meV_per_magnetic_atom": 28}]}, "ground_state": {"method": "r²SCAN", "program": "dft", "energy_above_hull_meV_per_atom": 11}, "notes_on_the_results": {"notes": ["By their coarse meshes of k-points, the list's energies can be several meV off.", "The polarisation is averaged over about 0.1 eV, and is negative since it favours the minority spin.", "This is the lowest state found from 20 collinear starts. The list's distances and energies, per Fe, are from rougher runs with fewer k-points, on the structure relaxed from parallel spins. With the two compared states relaxed and with the full k-points, the best other state lies 8.6 meV per Fe higher. The list leaves out further states, from +30 up."]}}